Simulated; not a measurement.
{"formula": "NH4VO2(HPO4)", "space_group": "Pca2_1", "property": "refractive index and optical absorption", "method": {"name": "r²SCAN+rVV10 by independent particles, moved to HSE06's gap, without excitons, local fields, phonons or spin–orbit coupling", "program": "dft", "known_error": "In our tests on 54 crystals with direct gaps over 1.2 eV, it missed the refractive index measured below the gap by 3% on average, while Abbe numbers were about a quarter too high, and absorption near the edge was often only half the measured."}, "notes": ["Local fields would lower the index and the absorption most for light polarised perpendicular to its chains.", "The onsets share the error of HSE06's gap. In our tests on 25 oxides of early transition metals to which it gave 2 to 4 eV, HSE06 missed the measured gap, mostly an edge of absorption, by 0.4 eV on average, and was usually too wide.", "The remaining notes are on the crystal's structure and ground state.", "In our tests on thirteen oxides of pentavalent V, the gap in r²SCAN was from 13% narrower than the measured one to 30% wider, and more often wider."], "values": {"refractive_index_at_long_wavelengths": 1.81, "electronic_permittivity": 3.26, "refractive_index_at_589_nm": 1.85, "refractive_index_at_589_nm_by_polarisation": {"along a": 1.96, "along b": 1.76, "along c": 1.84}, "birefringence_at_long_wavelengths": 0.165, "birefringence_at_589_nm": 0.199, "abbe_number": 22, "onset_of_direct_absorption_at_1_per_μm_eV": 3.97, "onset_above_band_gap_eV": 0.02, "onset_of_direct_absorption_at_10_per_μm_eV": 4.3, "direct_absorption_at_589_nm_per_μm": 0, "efficiency_of_an_ideal_solar_cell_0.5_μm_thick_by_direct_absorption_percent": 0.0}, "structure": {"cell": {"a": 6.753, "b": 8.59, "c": 9.129}, "sites": [["N", "4a", 0.2277, 0.2035, 0], ["H", "4a", 0.1232, 0.1801, 0.4903], ["H", "4a", 0.1631, 0.2256, 0.9004], ["H", "4a", 0.1618, 0.1067, 0.0448], ["H", "4a", 0.2101, 0.2981, 0.0682], ["H", "4a", 0.2257, 0.9082, 0.9039], ["V", "4a", 0.0337, 0.5193, 0.7616], ["P", "4a", 0.1857, 0.8081, 0.1937], ["O", "4a", 0.019, 0.7034, 0.2545], ["O", "4a", 0.0405, 0.5461, 0.9333], ["O", "4a", 0.1203, 0.7132, 0.6816], ["O", "4a", 0.1265, 0.8841, 0.0516], ["O", "4a", 0.2097, 0.4474, 0.2075], ["O", "4a", 0.2177, 0.9428, 0.3065]], "relaxed_in": "r²SCAN+rVV10", "starting_structure": "a measured one from the Crystallography Open Database"}, "ground_state": {"method": "r²SCAN+rVV10", "program": "dft", "energy_above_hull_meV_per_atom": 6, "magnetic_order": "none"}, "notes_on_the_results": {"notes": ["Every transition is moved up by 1.25 eV, which makes the least direct gap 3.95 eV, as in HSE06. That is also its band gap.", "The transition across r²SCAN+rVV10's least direct gap, at Γ, is weak: its Kane energy 2|p|²/m is 0.07 eV, as a mean over polarisations (0.22 along a, 0.00 along b and 0.00 along c). That is summed over the 2 transitions within about 0.03 eV of the lowest. The first transition at that point whose mean Kane energy is 1 eV or more lies 2.92 eV higher.", "Some polarisation reaches 1 per μm at 3.95 eV, and at 4.35 eV all of them do, a spread of 0.41 eV. By axis, it is first reached at 3.95 eV along a, 4.06 eV along b and 4.35 eV along c.", "Up to 11 eV, the mean ε₂, smoothed by 0.1 eV, has 6 peaks, of which the lowest in energy and the most prominent are 2.6 at 4.7 eV, 2.5 at 5.8 eV, 2.7 at 7.2 eV and 2.7 at 7.9 eV."]}, "run_times": {"this_property": ["HSE06 single point with band energies (56 atoms, 24 k-points, bands at 4 k-points): 42 s on 32 vCPUs (AMD EPYC).", "r²SCAN+rVV10 single point with independent-particle optics (56 atoms, 36 k-points, 279 bands, k·p interpolation between the k-points): 84 s on 16 vCPUs (AMD EPYC).", "r²SCAN+rVV10 single point with independent-particle optics (56 atoms, 36 k-points, 1 k-point for the optics, 98 empty bands): 45 s on 16 vCPUs (AMD EPYC).", "Together these used 57 vCPU-minutes."]}}